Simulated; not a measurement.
{"formula": "Tm2V2O7", "space_group": "Fd-3m", "property": "electronic permittivity and Born charges", "method": {"name": "HSE06 perturbation theory, with the ions held, on the structure from r²SCAN+U (U = 1 eV on V), in its magnetic order", "program": "our DFT code", "known_error": "In our tests of HSE06 on 15 magnetic insulators, beside four in which it gave no value or didn't finish, the electronic permittivity was typically 6% from the measured one, and no crystal's mean error was much over 10%, except in two compounds of Eu, whose values were 20 and 51% too high, but no tested crystal had 4f in the core."}, "notes": ["The indices and the reflectance, at normal incidence, hold well below the gap and above the vibrations, and the polarisability is by Clausius and Mossotti's relation.", "Tensors have x along a and y in the plane of a and b, and a Born tensor is that of the atom at its site's listed position, with a row for each direction of the field. An element's sites are numbered in the structure's order.", "The structure's stability wasn't tested in HSE06.", "The remaining notes are on the crystal's structure and ground state.", "Tm is calculated as trivalent, with its 4f electrons held in the core, so their moment and levels are left out. Its PAW file is pslibrary's, regenerated with an added f projector that was set by agreement with VASP.", "Tm's empty 4f level may really lie below the conduction band, and narrow the gap.", "r²SCAN+U can choose the wrong magnetic order, or give one to a crystal that really has none.", "A U can give moments to a compound with one d electron that really has none, as it does the metal SrVO₃, and VO₂, whose ions really pair."], "caution": "Some of these results are doubtful; see the notes after them.", "values": {"electronic_permittivity": 5.49, "refractive_index": 2.34, "principal_refractive_indices": [2.343, 2.343, 2.343], "birefringence": 0.0, "reflectance_below_the_gap": 0.161, "electronic_polarisability_Å3_per_formula_unit": 17.4, "electronic_permittivity_tensor": [[5.49, 0, 0], [0, 5.49, 0], [0, 0, 5.49]], "born_charges_e": [{"site": "Tm", "mean": 3.89, "tensor": [[3.89, 0.02, 0.02], [0.02, 3.89, 0.02], [0.02, 0.02, 3.89]]}, {"site": "V", "mean": 6.32, "tensor": [[6.32, -0.16, -0.16], [-0.16, 6.32, -0.16], [-0.16, -0.16, 6.32]]}, {"site": "O1", "mean": -2.61}, {"site": "O2", "mean": -2.97, "tensor": [[-2.18, 0, 0], [0, -3.36, -1.46], [0, -1.46, -3.36]]}]}, "structure": {"origin_choice": 2, "cell": {"a": 9.903}, "sites": [["Tm", "16c", 0, 0, 0], ["V", "16d", 0.5, 0.5, 0.5], ["O", "8a", 0.125, 0.125, 0.125], ["O", "48f", 0.4176, 0.125, 0.125]], "relaxed_in": "r²SCAN+U (U = 1 eV on V)", "starting_structure": "a calculated one from the Materials Project"}, "ground_state": {"method": "r²SCAN+U", "program": "our DFT code", "energy_above_hull_meV_per_atom": 33, "magnetic_order_without_4f_moments": "ferromagnetic"}, "notes_on_the_results": {"notes": ["Where the gap without exact exchange is narrow or closed, as it is here, HSE06's electronic permittivity can be far off.", "The remaining notes are on the crystal's structure and ground state.", "Learned potentials relaxed some other structures of this formula and put them higher, and DFT didn't calculate them, so one may still be lower."]}, "run_times": {"this_property": ["Our DFT code, HSE06 single point (22 atoms, 3×3×3 k-mesh, spin-polarised): 80 s on 16 vCPUs (AMD EPYC).", "Our DFT code, HSE06 DFPT permittivity and Born charges with their ground state (22 atoms, 3×3×3 k-mesh, 6×6×6 k-mesh for the field's response in a reduced basis, 2×2×2 k-mesh for the exact exchange in that response, spin-polarised): 14 min on 32 vCPUs (AMD EPYC).", "Together these used 7.6 vCPU-hours."]}}